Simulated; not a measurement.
{"formula": "Fe3Al", "space_group": "Fm-3m", "property": "the elastic constants, and the bulk, shear and Young's moduli", "method": {"name": "small strains, starting from the crystal as relaxed in optB86b-vdW", "program": "VASP 6.6.1", "run_in": "optB86b-vdW", "as_run": ["VASP strained the relaxed crystal, in optB86b-vdW."], "in_general": "The cell is strained slightly along each independent direction, its atoms are relaxed, and the elastic constants are read from the stresses, in the ground state's own method and magnetic order. The moduli are Hill's means for a dense polycrystal at 0 K. They say how a perfect crystal gives at first, and nothing of when it yields or breaks. Our DFT code, VASP or ABINIT gives the forces and stresses, and our own scripts fit the constants to them. Outside our DFT code they also relax the atoms, and they correct VASP's stress for its cutoff."}, "notes": ["VASP strained the relaxed crystal, in optB86b-vdW."], "caution": "Some of these results are doubtful; see the notes after them.", "structure": {"cell": {"a": 5.698}, "sites": [["Fe", "4a", 0, 0, 0], ["Fe", "8c", 0.25, 0.25, 0.25], ["Al", "4b", 0.5, 0.5, 0.5]], "relaxed_in": "optB86b-vdW", "starting_structure": "a calculated one from the Materials Project"}, "values": {"bulk_modulus_in_GPa": 186, "shear_modulus_in_GPa": 80, "Young's_modulus_in_GPa": 210}, "notes_on_the_results": {"notes": ["Elastic constants in GPa (atoms relaxed under strains of about 2%): C₁₁ = 227, C₁₂ = 165, C₄₄ = 148.", "A polycrystal, by Hill's mean: bulk modulus 186 GPa, shear modulus 80.1 GPa, Young's modulus 210 GPa, Poisson's ratio 0.31. The crystal is so anisotropic that the mean is only a rough guide, since Reuss's and Voigt's bounds put the shear modulus between 59.1 and 101 GPa."]}, "run_times": {"this_calculation": ["The learned potential PET-OMat, finite-difference Hessian to precondition DFT's relaxation, 3 runs (4 atoms): 2 to 13 s each on 4 vCPUs (AMD EPYC), summing to 28 s.", "VASP, optB86b-vdW relaxation in a fixed cell for the elastic constants, 3 runs (4 atoms, 18×18×18 k-mesh, spin-polarised): from 1.8 min (1 step) to 14 min (2 steps) on 16 vCPUs, summing to 27 min.", "Together these used 7.3 vCPU-hours."]}}